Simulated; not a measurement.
{"formula": "UCo2", "space_group": "Fd-3m", "property": "surface energy and work function", "of": {"face": "(1 1 0)", "termination": "half a plane of Co, with UCo at 1.22 Å beneath it as cut"}, "method": {"name": "r²SCAN on a slab", "program": "dft"}, "notes": ["The cut leaves half of one plane on each side, and a face that ends in a whole plane can have very different values.", "The cut breaks 41.8 U–Co (2.85 Å), 17.9 Co–Co (2.43 Å) and 6.0 U–U (2.98 Å) bonds per nm², for the two new faces together.", "The slab is bare and stoichiometric. A learned potential (PET-OMat) chose its cut and starting positions, from which r²SCAN relaxed it.", "The values leave out spin–orbit coupling.", "The remaining notes are on the crystal's structure and ground state.", "r²SCAN puts the magnetic metals Cr, Fe and Co too low in energy beside many of their compounds, so one that has been made can seem unstable, most of all where that element is among its competing phases.", "A partly filled 5f shell has several states in r²SCAN, and a calculation can end in one that is up to 0.1 eV per atom above the lowest, with another gap and another ranking of the magnetic orders. In our tests, r²SCAN's volumes for metals with moments on uranium ran from 4% too small to 7% too large.", "DFT can miss strong correlation in the 5f bands of uranium, so the real states at the Fermi level may be quite different.", "r²SCAN can give a metal moments that are too large, or that the real one lacks, and can choose the wrong order."], "caution": "Some of these results are doubtful; see the notes after them.", "values": {"surface_energy_J_per_m2": null, "work_function_eV": null}, "structure": {"origin_choice": 2, "cell": {"a": 6.883}, "sites": [["U", "8a", 0.125, 0.125, 0.125], ["Co", "16d", 0.5, 0.5, 0.5]], "relaxed_in": "r²SCAN", "starting_structure": "a measured one from the Crystallography Open Database", "slab": {"atoms": 60, "thickness_A": 12.2, "surface_cell": {"a": 6.88, "b": 9.73, "gamma": 90.0}}}, "ground_state": {"method": "r²SCAN", "program": "dft", "energy_above_hull_meV_per_atom": 10, "magnetic_order": "ferrimagnetic"}, "notes_on_the_results": {"notes": ["Those differ slightly, which adds to the error of any difference between the runs, and can by itself fail a check.", "The slab, or the cell that it's set against, may not have kept the crystal's state of spins and orbitals. So its figures are unreliable, and none is given as a value.", "The remaining notes are on the crystal's structure and ground state.", "Learned potentials relaxed some other structures of this formula and put them higher, and DFT didn't calculate them, so one may still be lower.", "The ground state's moments on uranium are the spins alone, without the orbital moments that spin–orbit coupling brings. The real moments on uranium, and their order, may be quite different, and in many such metals they vanish."], "on_the_method": {"known_error": "None applies, since it gives no value."}}, "run_times": {"this_property": ["The learned potential PET-OMat, first guess at the structure, which DFT may not use (6 atoms): 11 s on 4 vCPUs (Intel Xeon).", "The learned potential PET-OMat, screening and relaxations of candidate slabs, 3 runs (at most 96 atoms): from 62 s (1 face) to 4.3 min (7 faces) on 16 vCPUs (AMD EPYC), summing to 6.8 min.", "r²SCAN relaxation in a fixed cell (18 atoms, 64 k-points, spin-polarised, cell with vacuum, 6 steps): 10 min on 4 vCPUs (AMD EPYC 9R45).", "r²SCAN relaxation in a fixed cell, 3 runs (spin-polarised, cell with vacuum): from 45 min (36 atoms, 36 k-points, 9 steps) to 7.9 h (60 atoms, 24 k-points, 15 steps) on 16 vCPUs, summing to 11 h.", "r²SCAN single point, 2 runs (spin-polarised): 7.2 min (6 atoms, 2,448 k-points) and 10 min (18 atoms, 144 k-points, cell with vacuum) on 4 vCPUs (AMD EPYC 9R45).", "r²SCAN single point, 2 runs (spin-polarised): 58 s (36 atoms, 64 k-points, cell with vacuum) and 59 s (12 atoms, 1,216 k-points) on one H100 GPU.", "r²SCAN single point (60 atoms, 48 k-points, spin-polarised, cell with vacuum): 91 min on 32 vCPUs (AMD EPYC).", "r²SCAN single point (12 atoms, 1,296 k-points, spin-polarised): 7.7 min on 16 vCPUs (AMD EPYC).", "r²SCAN single point, 3 runs (spin-polarised): from 4.0 min (30 atoms, 96 k-points, cell with vacuum) to 9.5 min (36 atoms, 84 k-points, cell with vacuum) on 16 vCPUs, summing to 18 min.", "r²SCAN single point (6 atoms, 2,592 k-points, spin-polarised): 2.6 min on 4 vCPUs (AMD EPYC).", "r²SCAN relaxation in a fixed cell (30 atoms, 48 k-points, spin-polarised, cell with vacuum, 8 steps): 4.7 min on 16 vCPUs (AMD EPYC).", "Together these used 236 vCPU-hours and 2.0 min of an H100.", "These runs were for 5 cuts of its faces together."]}}